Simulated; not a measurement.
{"material": "amorphous SiO₂/largely crystalline HfO₂ with an oxide layer of 75% Al and 25% Zr", "family": "dipole layers between amorphous silica and largely crystalline hafnia", "design": {"dopant": "Al", "codopant": "Zr", "share": 25}, "added_cations_1e14_per_cm2": {"Al": 5.44, "Zr": 1.81}, "method": "Learned potentials made this structure. NEP89 quenched the two films, and PET-MAD relaxed them, and then, with every mass set to 25 u, melted the middle of the stack at 5000 K, held it at 3200 K for 4.5 ps, cooled it to 1400 K in 9 ps and then to 100 K, and relaxed it. r²SCAN at 500 eV (PAW, Γ point, dipole correction) then relaxed it for up to 12 steps, towards 0.12 eV/Å. Atoms tagged 0 stayed where the potentials put them, and those tagged 2 moved as one body. The undoped stacks' and crystalline oxides' values were calculated beforehand in the DFT code, with the same PAW files. A threshold shift is the vacuum step of a blank, which is the same stack with a layer of HfO₂, less this stack's.", "check_against_measurements": "This method missed its check: for six elements, differences between mean shifts were 0.32 V off, where 0.25 was allowed and predicting no change gives 0.44. That supports a large change's direction, and not its size. The other quantities are unchecked. Measured with Al alone, in other stacks: +40 mV for each 10¹⁴/cm² (Suarez-Segovia et al., IEEE Electron Device Letters), and +0.12 V for 0.56 nm of its oxide (Zheng et al., IEEE Transactions on Electron Devices, 2022). No measured shift was compared for Zr.", "limits": "There is no silicon channel, gate metal or fixed charge, and the layer was put at the interface by hand. The potentials have no explicit long-range electrostatics. PET-MAD's energies favour large dipoles more than r²SCAN's do, so it probably exaggerates differences between layers. The slab's free faces can set its gap. The melt's height is fixed by an assumed volume for each oxide, which the added thickness mostly repeats.", "note": "This is one small glass. Its step scatters from glass to glass by 0.6 to 1.2 V, depending on the layer, so only the mean of many is a prediction. A state's shares are as the DFT code divides it among the atoms, and another division would give other shares.", "zero_of_the_shifts": "The blank only adds HfO₂ to HfO₂, which should shift nothing, yet its vacuum step lies 0.26 ± 0.05 V from that of the stack with no layer, for an unknown cause. So the zero of these shifts is unsure by about that much, and those from the blank were mostly more negative than the measured ones.", "threshold_shift_of_all_cells_V": {"mean": 0.137, "standard_error": 0.077, "cells": 126, "mean_from_the_stack_with_no_layer": 0.397}, "r2SCAN": {"vacuum_step_hafnia_less_silica_eV": -1.667, "slab_gap_eV": 4.39, "highest_filled_state_shares": {"O": 0.96, "Si": 0.03, "Hf": 0.0, "Zr": 0.0, "Al": 0.01}, "lowest_empty_state_shares": {"O": 0.4, "Si": 0.0, "Hf": 0.48, "Zr": 0.1, "Al": 0.01}, "threshold_shift_V": 0.174, "largest_force_left_eV_per_angstrom": 0.09, "dopants": {"Al": {"effective_coordination_number": 4.03, "oxygen_bond_angstrom": 1.791, "share_of_its_oxygens_on_Si": 0.5, "share_of_its_oxygens_on_Hf": 0.4}, "Zr": {"effective_coordination_number": 4.42, "oxygen_bond_angstrom": 2.011, "share_of_its_oxygens_on_Si": 0.25, "share_of_its_oxygens_on_Hf": 0.5}}, "Si_O_Si_bridges": 43, "oxygens_on_one_Si": 11, "O_O_bonds": 0}, "HSE06_on_that_structure": {"vacuum_step_hafnia_less_silica_eV": -1.756, "slab_gap_eV": 5.577}, "structure_from_the_learned_potentials": {"cell_angstrom": [10.5, 10.5, 29.0], "elements": "O Si Si O O Si Si O O Si O O Si O O O O O Si O O O O O O O O O Si O O Si O O O Si Si O O O Si O O O Si O O Si O O Si Si Si O Si O O O O Si O O Si Si Si O Si Si O O O O Hf Hf O Hf Hf O O O Hf Hf O O O O O O O O O O Hf O O O Hf Hf Hf O O O O O O Hf O Hf O O O O O O O O O Hf Hf Hf O O O Hf O O O Hf O O Hf Hf Hf O O Hf O O Hf O O Hf O Hf O Zr Al O Al O O Al O O O O Al O O O O O Al Zr Al", "tags": "100010111110100100110000101010101110111100001000010111000110101000100110121112112212122212122221121221112221121211222221211111121211212222111122111111111111111111111", "positions_angstrom": [[10.146, 0.186, 10.025], [2.773, 7.508, 6.296], [5.548, 6.995, 7.1], [3.584, 1.217, 8.041], [3.267, 1.288, 10.778], [3.217, 6.475, 8.806], [9.685, 5.068, 10.825], [4.462, 10.004, 14.706], [4.971, 10.156, 9.717], [6.317, 9.677, 10.55], [7.77, 2.632, 9.396], [2.497, 7.604, 7.895], [3.107, 0.518, 14.696], [8.548, 8.969, 6.138], [0.393, 4.509, 6.874], [1.006, 10.179, 12.151], [6.854, 7.806, 7.612], [10.115, 5.268, 9.237], [4.302, 1.141, 9.551], [6.64, 8.1, 10.529], [9.142, 8.653, 8.708], [6.147, 5.694, 6.338], [2.276, 0.732, 5.908], [8.913, 0.657, 7.675], [9.16, 3.724, 11.573], [10.33, 0.14, 5.53], [3.073, 1.447, 13.367], [8.212, 4.478, 7.581], [2.555, 2.15, 11.948], [4.796, 1.503, 5.758], [8.686, 6.25, 11.518], [2.027, 4.667, 6.828], [3.105, 6.455, 10.4], [0.592, 3.351, 13.375], [2.718, 3.754, 12.194], [0.05, 9.358, 9.128], [6.34, 3.479, 9.601], [6.233, 10.251, 12.07], [9.438, 1.334, 12.5], [2.938, 8.337, 12.053], [6.69, 4.342, 7.039], [7.545, 0.778, 5.414], [4.416, 7.71, 6.143], [2.776, 3.269, 6.418], [0.084, 0.802, 11.454], [5.593, 3.934, 8.181], [2.401, 5.958, 5.86], [9.656, 5.201, 7.69], [9.346, 6.672, 7.079], [8.668, 3.254, 14.256], [8.824, 0.057, 6.143], [1.468, 4.695, 12.866], [1.372, 8.679, 11.743], [0.895, 8.438, 10.194], [1.202, 10.078, 6.235], [2.55, 5.073, 8.316], [4.798, 6.534, 8.46], [0.566, 5.399, 11.622], [5.31, 2.332, 10.07], [6.364, 1.635, 6.171], [6.61, 4.833, 10.431], [6.475, 1.238, 7.754], [9.573, 2.925, 12.979], [3.366, 1.736, 6.525], [7.773, 1.135, 8.737], [0.888, 9.844, 7.826], [3.583, 6.804, 11.912], [8.456, 7.984, 7.403], [6.737, 3.186, 5.926], [2.629, 6.042, 13.06], [7.515, 0.01, 9.836], [1.851, 8.677, 5.642], [4.655, 3.216, 19.529], [4.548, 2.149, 23.16], [9.894, 10.343, 16.088], [9.523, 0.687, 17.982], [1.064, 8.417, 19.421], [2.796, 1.001, 23.584], [2.99, 2.065, 19.298], [4.34, 9.539, 17.652], [2.794, 10.066, 22.057], [6.3, 10.065, 22.055], [9.59, 2.054, 19.591], [4.547, 3.402, 21.578], [4.449, 4.458, 17.913], [6.299, 8.692, 23.525], [9.798, 8.691, 23.536], [8.058, 8.654, 21.573], [8.256, 9.414, 17.706], [2.795, 6.253, 23.585], [6.259, 9.655, 19.964], [4.547, 0.677, 21.769], [9.795, 4.811, 22.061], [8.047, 5.93, 21.765], [6.298, 1.0, 23.583], [2.821, 7.275, 19.785], [7.962, 8.561, 19.49], [4.547, 7.4, 23.157], [2.725, 5.761, 18.406], [1.039, 8.654, 21.573], [8.05, 3.404, 21.576], [9.85, 9.855, 19.768], [0.26, 7.993, 15.414], [6.252, 2.126, 19.233], [1.046, 0.681, 21.768], [2.794, 4.813, 22.063], [4.546, 5.927, 21.77], [0.973, 3.037, 19.436], [6.171, 4.637, 19.925], [6.299, 3.442, 23.531], [8.365, 2.194, 17.262], [8.049, 0.68, 21.765], [0.912, 1.459, 18.031], [1.903, 9.983, 14.67], [1.046, 3.402, 21.581], [2.793, 8.693, 23.525], [6.297, 6.252, 23.584], [8.049, 2.147, 23.159], [6.297, 4.814, 22.06], [6.133, 5.623, 17.857], [4.548, 8.652, 21.573], [1.093, 6.911, 17.99], [4.317, 6.984, 17.803], [8.797, 8.558, 15.882], [0.536, 5.648, 14.084], [1.436, 9.478, 17.654], [1.048, 4.417, 17.964], [8.049, 7.4, 23.156], [0.51, 7.804, 12.827], [9.793, 3.44, 23.535], [7.927, 3.193, 19.425], [2.779, 0.521, 18.024], [1.044, 7.401, 23.158], [2.756, 4.523, 19.971], [9.794, 6.248, 23.586], [9.797, 10.062, 22.059], [9.797, 0.996, 23.586], [1.045, 5.928, 21.769], [4.583, 8.462, 19.412], [9.926, 4.535, 19.951], [6.568, 1.747, 14.948], [9.888, 5.747, 18.284], [2.797, 3.442, 23.536], [1.046, 2.147, 23.163], [8.02, 4.821, 18.284], [4.597, 8.206, 16.052], [9.747, 6.537, 13.047], [2.977, 7.457, 15.356], [7.632, 5.996, 15.459], [9.655, 7.307, 19.526], [7.192, 9.242, 14.974], [6.626, 6.462, 11.12], [6.982, 4.484, 16.02], [8.455, 6.876, 14.205], [6.163, 6.879, 16.064], [2.82, 9.817, 19.848], [0.927, 9.503, 15.956], [8.708, 6.7, 16.79], [3.131, 1.207, 16.166], [5.147, 6.579, 12.14], [1.056, 2.057, 11.283], [6.458, 7.266, 19.065], [1.522, 7.129, 14.355], [6.271, 0.134, 13.99], [7.681, 2.868, 15.678]]}, "structure_after_r2SCAN": {"cell_angstrom": [10.5, 10.5, 29.0], "elements": "O Si Si O O Si Si O O Si O O Si O O O O O Si O O O O O O O O O Si O O Si O O O Si Si O O O Si O O O Si O O Si O O Si Si Si O Si O O O O Si O O Si Si Si O Si Si O O O O Hf Hf O Hf Hf O O O Hf Hf O O O O O O O O O O Hf O O O Hf Hf Hf O O O O O O Hf O Hf O O O O O O O O O Hf Hf Hf O O O Hf O O O Hf O O Hf Hf Hf O O Hf O O Hf O O Hf O Hf O Zr Al O Al O O Al O O O O Al O O O O O Al Zr Al", "tags": "100010111110100100110000101010101110111100001000010111000110101000100110121112112212122212122221121221112221121211222221211111121211212222111122111111111111111111111", "positions_angstrom": [[10.114, 0.176, 10.016], [2.773, 7.508, 6.296], [5.548, 6.995, 7.1], [3.584, 1.217, 8.041], [3.221, 1.397, 10.707], [3.217, 6.475, 8.806], [9.589, 5.08, 10.77], [4.084, 10.202, 14.498], [4.907, 10.146, 9.69], [6.269, 9.64, 10.464], [7.776, 2.628, 9.4], [2.497, 7.604, 7.895], [2.888, 0.874, 14.595], [8.548, 8.969, 6.138], [0.393, 4.509, 6.874], [1.171, 10.279, 12.003], [6.854, 7.806, 7.612], [10.115, 5.268, 9.237], [4.288, 1.148, 9.53], [6.541, 8.062, 10.452], [9.142, 8.653, 8.708], [6.147, 5.694, 6.338], [2.276, 0.732, 5.908], [8.913, 0.657, 7.675], [9.131, 3.726, 11.523], [10.33, 0.14, 5.53], [3.026, 1.757, 13.246], [8.212, 4.478, 7.581], [2.486, 2.342, 11.79], [4.796, 1.503, 5.758], [8.555, 6.262, 11.376], [2.027, 4.667, 6.828], [3.08, 6.45, 10.396], [0.585, 3.445, 13.323], [2.586, 3.953, 11.963], [0.05, 9.358, 9.128], [6.332, 3.461, 9.594], [6.196, 10.208, 11.979], [9.522, 1.343, 12.479], [2.951, 8.352, 12.022], [6.69, 4.342, 7.039], [7.545, 0.778, 5.414], [4.416, 7.71, 6.143], [2.776, 3.269, 6.418], [0.129, 0.848, 11.387], [5.593, 3.934, 8.181], [2.401, 5.958, 5.86], [9.656, 5.201, 7.69], [9.346, 6.672, 7.079], [8.641, 3.263, 14.159], [8.824, 0.057, 6.143], [1.367, 4.823, 12.785], [1.416, 8.741, 11.654], [0.948, 8.444, 10.126], [1.202, 10.078, 6.235], [2.55, 5.073, 8.316], [4.798, 6.534, 8.46], [0.409, 5.538, 11.602], [5.337, 2.29, 10.064], [6.364, 1.635, 6.171], [6.55, 4.803, 10.444], [6.475, 1.238, 7.754], [9.58, 2.943, 12.921], [3.366, 1.736, 6.525], [7.773, 1.135, 8.737], [0.888, 9.844, 7.826], [3.537, 6.797, 11.909], [8.456, 7.984, 7.403], [6.737, 3.186, 5.926], [2.512, 6.106, 13.05], [7.484, -0.024, 9.79], [1.851, 8.677, 5.642], [4.308, 3.318, 19.14], [4.188, 2.233, 22.778], [9.412, 10.526, 15.694], [9.245, 0.774, 17.703], [0.705, 8.51, 19.054], [2.437, 1.084, 23.202], [2.628, 2.152, 19.011], [3.987, 9.662, 17.341], [2.435, 10.15, 21.675], [5.941, 10.149, 21.673], [9.278, 2.143, 19.277], [4.188, 3.486, 21.196], [4.104, 4.557, 17.521], [5.94, 8.776, 23.143], [9.438, 8.775, 23.154], [7.699, 8.738, 21.192], [7.956, 9.51, 17.389], [2.436, 6.337, 23.204], [5.91, 9.728, 19.59], [4.188, 0.761, 21.387], [9.436, 4.895, 21.679], [7.688, 6.014, 21.384], [5.939, 1.084, 23.201], [2.466, 7.37, 19.409], [7.61, 8.621, 19.133], [4.188, 7.483, 22.775], [2.395, 5.888, 18.016], [0.68, 8.737, 21.192], [7.69, 3.488, 21.194], [9.499, 9.955, 19.442], [-0.071, 8.219, 15.123], [5.895, 2.227, 18.863], [0.687, 0.765, 21.386], [2.435, 4.897, 21.682], [4.187, 6.011, 21.388], [0.638, 3.18, 19.056], [5.811, 4.726, 19.545], [5.94, 3.525, 23.149], [8.047, 2.306, 17.029], [7.69, 0.764, 21.383], [0.584, 1.652, 17.621], [1.523, 10.578, 14.6], [0.687, 3.486, 21.199], [2.434, 8.777, 23.143], [5.938, 6.336, 23.202], [7.69, 2.231, 22.777], [5.938, 4.898, 21.678], [5.794, 5.7, 17.463], [4.189, 8.736, 21.192], [0.758, 7.044, 17.606], [4.017, 7.098, 17.456], [8.399, 8.718, 15.555], [0.334, 5.784, 13.995], [0.931, 9.696, 17.348], [0.711, 4.548, 17.57], [7.69, 7.483, 22.774], [0.427, 7.93, 12.674], [9.434, 3.523, 23.153], [7.591, 3.272, 19.035], [2.415, 0.652, 17.725], [0.684, 7.484, 22.776], [2.4, 4.633, 19.578], [9.435, 6.332, 23.204], [9.438, 10.145, 21.677], [9.438, 1.08, 23.204], [0.686, 6.012, 21.388], [4.242, 8.547, 19.05], [9.59, 4.639, 19.561], [6.367, 1.876, 14.675], [9.553, 5.855, 17.894], [2.438, 3.526, 23.154], [0.687, 2.23, 22.781], [7.686, 4.932, 17.936], [4.401, 8.403, 15.744], [9.62, 6.659, 12.869], [2.68, 7.791, 15.134], [7.32, 6.126, 15.095], [9.317, 7.396, 19.156], [6.563, 9.267, 14.907], [6.561, 6.445, 11.092], [6.758, 4.582, 15.644], [8.194, 7.049, 13.883], [5.808, 6.889, 15.695], [2.454, 9.905, 19.484], [0.49, 9.77, 15.627], [8.374, 6.85, 16.434], [3.088, 1.549, 16.048], [5.1, 6.556, 12.156], [0.989, 2.173, 11.136], [6.133, 7.352, 18.673], [1.263, 7.279, 14.257], [5.899, 0.268, 13.807], [7.479, 2.97, 15.432]]}, "run_times": ["melt and quench of 2 cells with the learned potential PET-MAD, 64 runs (165 atoms): 2,112 to 6,407 s each on 4 vCPUs (AMD EPYC, Intel Xeon).", "r²SCAN relaxation, 128 runs (165 atoms): 99 to 1,020 s each on 16 vCPUs (AMD EPYC, Intel Xeon).", "HSE06 single point, 3 runs (165 atoms): 383 to 416 s each on 16 vCPUs (AMD EPYC)."]}